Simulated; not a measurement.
{"formula": "ScRh2Sb2", "space_group": "Pmmn", "property": "electric field gradients and quadrupole couplings", "method": {"name": "r²SCAN", "program": "dft", "known_error": "In our tests on 74 crystals, 83 quadrupole couplings of various elements lay typically 10% from the measured ones, and within 25% four times in five, though small ones can be far off."}, "notes": ["The gradients are for atoms at rest. Vzz is the tensor's principal value of largest size. A coupling is the size of eQVzz/h, for the isotope's tabulated quadrupole moment Q (Stone, IAEA, INDC(NDS)-0833, 2021). A site's number counts its element's sites in the structure's order.", "Spin–orbit coupling is left out, which can move the gradients at and beside Sb. In our tests it moved some heavy elements' by next to nothing, and Bi's in Bi₂Se₃ by over half."], "caution": "Some of these results are doubtful; see the notes after them.", "values": {"sites": {"Sc": {"Vzz_1e21_V_per_m2": -0.05, "asymmetry": 0.94, "isotope": "45Sc", "quadrupole_coupling_size_MHz": 0.24, "highest_NQR_line_MHz": 0.047}, "Rh1": {"Vzz_1e21_V_per_m2": -2.66, "asymmetry": 0.39}, "Rh2": {"Vzz_1e21_V_per_m2": -2.21, "asymmetry": 0.08}, "Sb1": {"Vzz_1e21_V_per_m2": -16.7, "asymmetry": 0.16, "Vzz_axis": "along c", "isotope": "121Sb", "quadrupole_coupling_size_MHz": 220, "highest_NQR_line_MHz": 65.6}, "Sb2": {"Vzz_1e21_V_per_m2": 8.53, "asymmetry": 0.41, "Vzz_axis": "along c", "isotope": "121Sb", "quadrupole_coupling_size_MHz": 112, "highest_NQR_line_MHz": 32.6}}}, "structure": {"origin_choice": 2, "cell": {"a": 4.262, "b": 4.587, "c": 10.022}, "sites": [["Sc", "2a", 0.25, 0.25, 0.1784], ["Rh", "2b", 0.25, 0.75, 0.3419], ["Rh", "2b", 0.25, 0.75, 0.972], ["Sb", "2a", 0.25, 0.25, 0.4858], ["Sb", "2a", 0.25, 0.25, 0.8309]], "relaxed_in": "r²SCAN", "starting_structure": "a calculated one from the Alexandria database"}, "ground_state": {"method": "r²SCAN", "program": "dft", "energy_above_hull_meV_per_atom": 96, "magnetic_order": "none"}, "notes_on_the_results": {"notes": ["By Löwdin's projections, Sb1's p orbital along the axis of Vzz holds 1.22 electrons, and the two across it 1.02 each on average; Sb2's p orbital along the axis of Vzz holds 1.13 electrons, and the two across it 1.22 each on average. These counts move charge from anions to cations, so they compare only between sites with like neighbours, and to about 0.03 electron. In our tests an imbalance of under 0.2 electron followed the gradient poorly.", "At Sc, Rh1 and Rh2, a coarser mesh of k-points may change the gradient by up to a quarter, or by 0.04 × 10²¹ V/m² where it is small.", "Where the asymmetry is near 1, Vzz's sign and axis say little."]}, "run_times": {"this_property": ["r²SCAN single point with electric field gradients, 2 runs (10 atoms): 14 s (2,028 k-points) and 14 s (960 k-points) on 16 vCPUs (AMD EPYC).", "r²SCAN single point (10 atoms, 432 k-points): 35 s on 4 vCPUs (AMD EPYC).", "Together these used 9.8 vCPU-minutes."]}}